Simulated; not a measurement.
{"formula": "La5Rh3", "space_group": "P-1", "property": "Bader charges", "method": {"name": "r²SCAN, with Bader's analysis of the density", "program": "our DFT code", "known_error": "In our tests on over 100 crystals, our DFT code's and VASP's mean charges of an element differed by 0.01 e in the median, and by about 0.3 e at most, in perchlorates, where our DFT code's match a calculation with all the electrons."}, "notes": ["Sites are numbered by element in the order of the structure's list, and are given only where an element's atoms differ by 0.05 e or more.", "A Bader charge is not an oxidation state: in a salt it's usually smaller, and in an alloy it also counts how the atoms share the space.", "Our own script averages the atoms' charges, and gives any maximum of the density on a bond between two like atoms of a non-metal or metalloid to those atoms.", "Electrons between the atoms, as in an electride, count as an atom's unless the density has a maximum there."], "values": {"mean_charges_e": {"La": 1.07, "Rh": -1.78}, "charges_of_unlike_sites_e": {"La1": 1.11, "La2": 1.12, "La3": 1.03, "La4": 1.08, "La5": 1.01, "Rh1": -1.7, "Rh2": -1.7, "Rh3": -1.95}, "mean_basin_volumes_Å3": {"La": 27.3, "Rh": 30.7}}, "structure": {"cell": {"a": 6.928, "b": 7.478, "c": 9.178, "alpha": 87.54, "beta": 79.57, "gamma": 78.04}, "sites": [["La", "2i", 0.0241, 0.2974, 0.3355], ["La", "2i", 0.1238, 0.8101, 0.2448], ["La", "2i", 0.2734, 0.4352, 0.9556], ["La", "2i", 0.3621, 0.9101, 0.8348], ["La", "2i", 0.4573, 0.2654, 0.5365], ["Rh", "2i", 0.0129, 0.1918, 0.04], ["Rh", "2i", 0.2001, 0.9952, 0.5412], ["Rh", "2i", 0.3987, 0.4605, 0.2513]], "relaxed_in": "r²SCAN", "starting_structure": "a calculated one from the Alexandria database"}, "ground_state": {"method": "r²SCAN", "program": "our DFT code", "energy_above_hull_meV_per_atom": 0, "magnetic_order": "none"}, "run_times": {"this_property": ["Our DFT code, r²SCAN single point with Bader charges (16 atoms, 210 k-points): 72 s on 16 vCPUs (AMD EPYC)."]}}